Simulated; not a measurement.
{"formula": "LiInTeS4", "space_group": "Imma", "property": "effective masses", "method": {"name": "r²SCAN without spin–orbit coupling or phonons, as the bare bands' conductivity masses, averaged over each edge's carriers at 300 K", "program": "The DFT code and BoltzTraP2 26.3.1", "known_error": "In our tests against HSE06 with spin–orbit coupling, r²SCAN's mean masses were 8% off for the electrons of 12 semiconductors and 13% off for the holes of nine, which were mostly too light."}, "notes": ["A carrier's mass is the harmonic mean over directions.", "The distance to the next band is the least at one k-point, among the states within 0.1 eV of the edge.", "Spin–orbit coupling on its heavy atoms can change the masses markedly.", "Coordinates of k are in the reciprocal axes of the conventional cell."], "caution": "The crystal's structure or ground state is in some doubt; see the notes after the results.", "values": {"electron_mass_mₑ": 0.3, "electron_masses_by_direction_mₑ": {"along b": 0.17, "along c": 0.47, "along a": 0.51}, "electron_density_of_states_mass_mₑ": 0.53, "effective_density_of_conduction_states_at_300_K_per_cm3": 9.7e+18, "conduction_bottom_at": "zone-boundary point k = (0.5, 0, 0.5)", "distance_to_the_next_conduction_band_eV": 0.87, "hole_mass_mₑ": 0.95, "hole_masses_by_direction_mₑ": {"along c": 0.45, "along a": 1.8, "along b": 2.6}, "hole_density_of_states_mass_mₑ": 1.6, "effective_density_of_valence_states_at_300_K_per_cm3": 4.9e+19, "valence_top_at": "zone-boundary point k = (0, 0, 1)", "distance_to_the_next_valence_band_eV": 0.15}, "structure": {"cell": {"a": 7.599, "b": 7.692, "c": 10.993}, "sites": [["Li", "4e", 0, 0.25, 0.6373], ["In", "4c", 0.25, 0.25, 0.25], ["Te", "4a", 0, 0, 0], ["S", "8h", 0, 0.0169, 0.2431], ["S", "8i", 0.2457, 0.25, 0.0066]], "relaxed_in": "r²SCAN", "starting_structure": "a calculated one from the Alexandria database"}, "ground_state": {"method": "r²SCAN", "program": "dft", "energy_above_hull_meV_per_atom": 50, "magnetic_order": "none"}, "notes_on_the_results": {"notes": ["The remaining notes are on the crystal's structure and ground state.", "Without spin–orbit coupling, a narrow gap in r²SCAN of a compound of Sb, Te, Hg or Tl can be too wide as well as too narrow."]}, "run_times": {"this_property": ["r²SCAN single point with band energies (14 atoms, 3×3×3 k-mesh, bands at 38 k-points): 19 s on 4 vCPUs (Intel Xeon).", "r²SCAN single point with band energies, 5 runs (14 atoms, 3×3×3 k-mesh): from 8 s (bands at 220 k-points) to 31 s (bands at 320 k-points) on 16 vCPUs (Intel Xeon), summing to 1.7 min.", "BoltzTraP2, band interpolation and Boltzmann transport (14 atoms, 3 bands, 724 irreducible k-points): 19 s on 4 vCPUs (AMD EPYC).", "Together these used 29 vCPU-minutes."]}}